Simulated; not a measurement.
{"formula": "Rb2HPO4·2H2O", "space_group": "P2_1/c", "property": "refractive index and optical absorption", "method": {"name": "r²SCAN by independent particles, moved to HSE06's gap, without excitons, local fields, phonons or spin–orbit coupling", "program": "dft", "known_error": "In our tests on 54 crystals with direct gaps over 1.2 eV, it missed the refractive index measured below the gap by 3% on average, while Abbe numbers were about a quarter too high, and absorption near the edge was often only half the measured."}, "notes": ["The onsets share the error of HSE06's gap. In our tests on 19 crystals other than halides to which it gave over 6 eV, HSE06 missed the measured gap, mostly an edge of absorption, by 0.65 eV on average, and was usually too narrow.", "The remaining notes are on the crystal's structure and ground state.", "The gap in r²SCAN is typically 20 to 30% too narrow, by our tests."], "values": {"refractive_index_at_long_wavelengths": 1.51, "electronic_permittivity": 2.28, "refractive_index_at_589_nm": 1.52, "refractive_index_at_589_nm_by_polarisation": {"at 14° from c": 1.51, "along b": 1.52, "at 43° from a": 1.53}, "birefringence_at_long_wavelengths": 0.019, "birefringence_at_589_nm": 0.019, "abbe_number": 82, "onset_of_direct_absorption_at_1_per_μm_eV": 7.61, "onset_above_band_gap_eV": 1.05, "onset_of_direct_absorption_at_10_per_μm_eV": 8.48, "direct_absorption_at_589_nm_per_μm": 0, "efficiency_of_an_ideal_solar_cell_0.5_μm_thick_by_direct_absorption_percent": 0.0}, "structure": {"cell": {"a": 7.411, "b": 13.623, "c": 7.778, "beta": 118.32}, "sites": [["Rb", "4e", 0.24, 0.0811, 0.2589], ["Rb", "4e", 0.247, 0.7346, 0.757], ["H", "4e", 0.1849, 0.5255, 0.3874], ["H", "4e", 0.1556, 0.5843, 0.9589], ["H", "4e", 0.2604, 0.2348, 0.9908], ["H", "4e", 0.3302, 0.5267, 0.1303], ["H", "4e", 0.3625, 0.582, 0.5646], ["P", "4e", 0.2358, 0.1456, 0.7394], ["O", "4e", 0.0774, 0.0792, 0.754], ["O", "4e", 0.1307, 0.2211, 0.5756], ["O", "4e", 0.2156, 0.5847, 0.4696], ["O", "4e", 0.301, 0.5892, 0.058], ["O", "4e", 0.3539, 0.2049, 0.9415], ["O", "4e", 0.405, 0.0898, 0.722]], "relaxed_in": "r²SCAN", "starting_structure": "a measured one from the Crystallography Open Database"}, "ground_state": {"method": "r²SCAN", "program": "dft", "energy_above_hull_meV_per_atom": 0, "magnetic_order": "none"}, "notes_on_the_results": {"notes": ["Every transition is moved up by 1.08 eV, which makes the least direct gap 6.58 eV, as in HSE06. That is also its band gap, to within 0.02 eV.", "The transition across r²SCAN's least direct gap, at Γ, is weak: its Kane energy 2|p|²/m is 0.02 eV, as a mean over polarisations. The first transition at that point whose mean Kane energy is 1 eV or more lies 1.49 eV higher.", "Direct absorption that is under 1 per μm, but can still matter in a thick piece, begins at the least direct gap of 6.58 eV.", "Some polarisation reaches 1 per μm at 7.56 eV, and at 7.93 eV all of them do, a spread of 0.37 eV. The first polarisation lies nearly perpendicular to the ab plane and the last along b, 90° apart.", "Up to 14 eV, the mean ε₂, smoothed, has a peak of 1.8 at 11.2 eV."]}, "run_times": {"this_property": ["HSE06 single point with band energies (56 atoms, 10 k-points, bands at 7 k-points): 53 s on 32 vCPUs (AMD EPYC).", "r²SCAN single point with independent-particle optics, 2 runs (56 atoms, 24 k-points): 24 s (1 k-point for the optics, 99 empty bands) and 7.0 min (154 empty bands) on 16 vCPUs (AMD EPYC).", "Together these used 2.5 vCPU-hours."]}}